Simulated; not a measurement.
{"formula": "CsRb2H3", "space_group": "P-3m1", "property": "relaxed structure and formation energy", "method": {"name": "r²SCAN+rVV10", "program": "dft"}, "notes": ["A learned potential took the relaxation's first steps, and DFT finished it. No distortion of lower symmetry was looked for, except any that an order of spins or orbitals brings, so the crystal may be unstable against one.", "The hull is built from a list of measured and predicted phases of these elements, in the same method. Most of those were relaxed by a learned potential and then loosely by DFT, which in a few left the potential's cell as it was.", "The formation energy leaves out zero-point energy, which matters with so much hydrogen.", "A label such as H1 counts that element's sites, in the structure's order.", "The formation energy is relative to bcc Cs, bcc Rb and H₂ molecules.", "Our list of phases has no other structure of this formula, so none was compared.", "The gap in r²SCAN+rVV10 is typically 20 to 30% too narrow, by our tests."], "structure": {"cell": {"a": 4.274, "c": 10.552}, "sites": [["Cs", "1a", 0, 0, 0], ["Rb", "2d", "1/3", "2/3", 0.3394], ["H", "1b", 0, 0, 0.5], ["H", "2d", "1/3", "2/3", 0.8196]], "relaxed_in": "r²SCAN+rVV10", "before_relaxation": {"source": "a calculated one from the Open Quantum Materials Database", "space_group": "P-3m1", "cell": {"a": 4.267, "c": 10.521}, "sites": [["Cs", "1a", 0, 0, 0], ["Rb", "2d", "1/3", "2/3", 0.3391], ["H", "1b", 0, 0, 0.5], ["H", "2d", "1/3", "2/3", 0.8204]]}}, "values": {"formation_energy_eV_per_atom": -0.281, "energy_above_hull_meV_per_atom": 5, "cohesive_energy_eV_per_atom": 1.86, "band_gap_eV": 2.86, "gap_is_direct": false, "least_direct_gap_eV": 2.89, "density_g_per_cm3": 3.05, "volume_Å3_per_atom": 27.82, "magnetic_order": "none", "dimensions_of_bonding": 3, "is_polar": false, "nearest_neighbours_Å": {"Rb–H": 2.98, "Cs–H": 3.12}, "neighbours": {"Cs": "6 H at 3.12 Å [CsH₆ octahedron, angles 87 to 93°]", "Rb": "6 H (3 at 2.98 and 3 at 2.99 Å) [RbH₆ octahedron]", "H1": "6 Rb at 2.99 Å", "H2": "3 Rb at 2.98 Å and 3 Cs at 3.12 Å"}, "lowest_mixture_of_other_formulas": [{"formula": "RbH", "space_group": "Fm-3m", "share_of_atoms": 0.667, "formation_energy_eV_per_atom": -0.279, "structure_is_from": "the Materials Project"}, {"formula": "CsH", "space_group": "Pm-3m", "share_of_atoms": 0.333, "formation_energy_eV_per_atom": -0.3, "structure_is_from": "the Materials Project"}], "energy_above_that_mixture_meV_per_atom": 5}, "notes_on_the_results": {"notes": ["The CsH in the mixture lies 7 meV per atom below a measured form, which is in space group Fm-3m (COD 9008622).", "The relaxed crystal is itself among the listed phases, one from OQMD.", "No moments survive from a start with parallel spins.", "The band gap is indirect, from A to L. The least direct gap lies at L."], "on_the_method": {"known_error": "On compounds with a large volume per atom in our tests, it missed measured formation enthalpies by 0.06 eV per atom and volumes by 1.7% on average. Its competing phases and elements may have used any of our builds. Put on one zero, their energies agreed within 0.13 meV per atom in nine of ten, but about one magnetic run in fifty ended in another state."}}, "run_times": {"relaxation_and_ground_state": ["The learned potential PET-MAD, first guess at the structure, which DFT may not use (6 atoms): 12 s on 4 vCPUs (AMD EPYC).", "r²SCAN+rVV10 single point (6 atoms, 81 k-points, spin-polarised): 15 s on 4 vCPUs (Intel Xeon).", "r²SCAN+rVV10 relaxation (6 atoms, 81 k-points, 6 steps): 6 s on 4 vCPUs (Intel Xeon).", "r²SCAN+rVV10 relaxation (6 atoms, 243 k-points, 2 steps): 9 s on 16 vCPUs (Intel Xeon).", "r²SCAN+rVV10 single point with band energies, 2 runs (6 atoms, 81 k-points): 5 s (bands at 11 k-points) and 8 s (bands at 59 k-points) on 4 vCPUs (Intel Xeon).", "Together these used 5.5 vCPU-minutes."]}}